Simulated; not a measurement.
{"formula": "Mg6ZnCoO8", "space_group": "P4/mmm", "property": "band gap and magnetic moments under pressure", "method": {"name": "r²SCAN+U (U = 2.3 eV on Co), from cells of slightly less and more volume with the shape and atoms relaxed, at 0 K", "program": "dft", "known_error": "In our tests of r²SCAN on nine mostly stiff crystals without moments, the gap's dE/d ln V was on average 1.0 eV from the measured one and its dE/dP 7 meV per GPa, though a soft crystal's error per GPa can be many times that, and those tests say nothing of a magnet's slopes."}, "notes": ["The remaining notes are on the crystal's structure and ground state.", "In our tests on oxides, the gap in r²SCAN with a U missed measured ones by 0.5 eV on average, and was about as often too wide as too narrow.", "r²SCAN+U can choose the wrong magnetic order, or give one to a crystal that really has none."], "structure": {"cell": {"a": 4.221, "c": 8.444}, "sites": [["Mg", "1a", 0, 0, 0], ["Mg", "1b", 0, 0, 0.5], ["Mg", "4i", 0, 0.5, 0.2501], ["Zn", "1c", 0.5, 0.5, 0], ["Co", "1d", 0.5, 0.5, 0.5], ["O", "2e", 0, 0.5, 0.5], ["O", "2f", 0, 0.5, 0], ["O", "2g", 0, 0, 0.2501], ["O", "2h", 0.5, 0.5, 0.25]], "relaxed_in": "r²SCAN+U (U = 2.3 eV on Co)", "starting_structure": "a calculated one from the Materials Project"}, "values": {"gap_slope_with_pressure_meV_per_GPa": -9.1, "gap_slope_with_log_volume_eV": 1.57, "least_direct_gap_slope_with_log_volume_eV": null, "log_moment_slope_with_log_volume": 0.07, "hydrostatic_bulk_modulus_GPa": 173}, "ground_state": {"method": "r²SCAN+U", "program": "dft", "energy_above_hull_meV_per_atom": 12, "band_gap_eV": 3.18, "magnetic_order": "antiferromagnetic"}, "notes_on_the_results": {"notes": ["With 2% less and more volume (steps of 0.02 in ln V), and the shape and atoms relaxed, in the same magnetic order, the pressure changes by +3.61 and −3.32 GPa, which is a bulk modulus of 173 GPa. Each 1% of volume changes a by 0.33% and c by 0.34%.", "The r²SCAN+U gap changes by −33 meV when squeezed and by +29 meV when stretched, so dE/d ln V is 1.57 eV and dE/dP is −9.1 meV per GPa.", "The least direct gap is given no slope, since the cell folds the bands of a smaller one.", "The integral of the spin density's size, which is 0.18 μB per atom, changes by −0.14% when squeezed and by +0.13% when stretched, so d ln m/d ln V is 0.07."]}, "run_times": {"this_property": ["r²SCAN+U relaxation in a fixed cell, 7 runs (32 atoms, 140 k-points, spin-polarised): from 29 s (1 step) to 43 s (3 steps) on 16 vCPUs (AMD EPYC), summing to 4.4 min.", "r²SCAN+U single point with band energies, 3 runs (32 atoms, 140 k-points, spin-polarised): from 29 s (bands at 60 k-points) to 38 s (bands at 82 k-points) on 16 vCPUs (AMD EPYC), summing to 1.7 min.", "Together these used 98 vCPU-minutes."]}}